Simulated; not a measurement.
{"formula": "CaAl2", "space_group": "Fd-3m", "property": "the elastic constants, and the bulk, shear and Young's moduli", "method": {"name": "small strains, starting from the crystal as relaxed in r²SCAN+D4", "program": "our DFT code", "run_in": "r²SCAN+D4", "as_run": ["Our DFT code strained the relaxed crystal, in r²SCAN+D4."], "in_general": "The cell is strained slightly along each independent direction, its atoms are relaxed, and the elastic constants are read from the stresses, in the ground state's own method and magnetic order. The moduli are Hill's means for a dense polycrystal at 0 K. They say how a perfect crystal gives at first, and nothing of when it yields or breaks. Our DFT code, VASP or ABINIT gives the forces and stresses, and our own scripts fit the constants to them. Outside our DFT code they also relax the atoms, and they correct VASP's stress for its cutoff."}, "notes": ["Our DFT code strained the relaxed crystal, in r²SCAN+D4."], "values": {"bulk_modulus_in_GPa": 62, "shear_modulus_in_GPa": 47, "Young's_modulus_in_GPa": 112}, "structure": {"origin_choice": 2, "cell": {"a": 7.958}, "sites": [["Ca", "8a", 0.125, 0.125, 0.125], ["Al", "16d", 0.5, 0.5, 0.5]], "relaxed_in": "r²SCAN+D4", "starting_structure": "a measured one from the Crystallography Open Database"}, "notes_on_the_results": {"notes": ["Elastic constants in GPa (atoms relaxed under strains of about 2%): C₁₁ = 126, C₁₂ = 30.2, C₄₄ = 45.9.", "A polycrystal, by Hill's mean: bulk modulus 62.1 GPa, shear modulus 46.7 GPa, Young's modulus 112 GPa, Poisson's ratio 0.20.", "A scan of these strained cells with the program dftd4 found no sharp step in D4."]}, "run_times": {"this_calculation": ["Our DFT code, r²SCAN+D4 relaxation in a fixed cell for the elastic constants, 3 runs (6 atoms, 12×12×12 k-mesh): from 4 s (1 step) to 13 s (3 steps) on 16 vCPUs (AMD EPYC), summing to 27 s.", "dftd4, D4 dispersion coefficients under strain (6 atoms): 1 s on 4 vCPUs (AMD EPYC).", "Together these used 7.3 vCPU-minutes."]}}